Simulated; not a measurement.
{"formula": "C15H9NO3", "space_group": "P2_1", "property": "relaxed structure and formation energy", "method": {"name": "r²SCAN+rVV10", "program": "dft", "known_error": "On molecular and organic crystals with hydrogen in our tests, none with a Hubbard U, it put 14 formation energies 0.1 eV per atom below their measured enthalpies, and made volumes 5% too small, on average. Its competing phases and elements may have used any of our builds. Put on one zero, their energies agreed within 0.13 meV per atom in nine of ten, but about one magnetic run in fifty ended in another state."}, "notes": ["The hull is built from a list of measured and predicted phases of these elements, in the same method. Most of those were relaxed by a learned potential and then loosely by DFT, which in a few left the potential's cell as it was.", "The formation energy leaves out zero-point energy, which matters with so much hydrogen.", "The cohesive energy is relative to free atoms, and not to free molecules.", "An organic compound can lie far above the hull and still keep, since its bonds change only over high barriers.", "The groups are judged by their atoms' distances, and leave out bonds to metals.", "A label such as C1 counts that element's sites, in the structure's order.", "The formation energy is relative to graphite, H₂ molecules, O₂ molecules and N₂ molecules.", "Our list of phases has no other structure of this formula, so none was compared."], "caution": "Some of these results are doubtful; see the notes after them.", "structure": {"cell": {"a": 7.385, "b": 7.084, "c": 10.882, "beta": 98.04}, "sites": [["C", "2a", 0.0692, 0, 0.2563], ["C", "2a", 0.1021, 0.1229, 0.3563], ["C", "2a", 0.1092, 0.0446, 0.1387], ["C", "2a", 0.1771, 0.2977, 0.3376], ["C", "2a", 0.1855, 0.2192, 0.1216], ["C", "2a", 0.2196, 0.3463, 0.2205], ["C", "2a", 0.2997, 0.5358, 0.2034], ["C", "2a", 0.3015, 0.8338, 0.7958], ["C", "2a", 0.2992, 0.8659, 0.67], ["C", "2a", 0.3287, 0.5835, 0.0797], ["C", "2a", 0.3435, 0.6188, 0.9723], ["C", "2a", 0.3525, 0.6559, 0.846], ["C", "2a", 0.3498, 0.7232, 0.5936], ["C", "2a", 0.406, 0.5128, 0.7691], ["C", "2a", 0.4051, 0.548, 0.6438], ["H", "2a", 0.0653, 0.083, 0.4453], ["H", "2a", 0.081, 0.9441, 0.0636], ["H", "2a", 0.2011, 0.399, 0.4127], ["H", "2a", 0.2187, 0.2577, 0.0311], ["H", "2a", 0.2602, 0.944, 0.8548], ["H", "2a", 0.2564, 1.0028, 0.6322], ["H", "2a", 0.3447, 0.7463, 0.4948], ["H", "2a", 0.4483, 0.3764, 0.808], ["H", "2a", 0.4475, 0.4373, 0.5853], ["O", "2a", 0.0313, 0.2712, 0.6187], ["O", "2a", 0.0678, 0.2217, 0.8169], ["O", "2a", 0.3361, 0.6469, 0.2898], ["N", "2a", 0.0154, 0.3181, 0.7249]], "relaxed_in": "r²SCAN+rVV10", "before_relaxation": {"source": "a measured one from the Crystallography Open Database", "space_group": "P2_1", "cell": {"a": 7.649, "b": 7.137, "c": 10.982, "beta": 97.62}, "sites": [["C", "2a", 0.0697, 0, 0.2555], ["C", "2a", 0.1022, 0.1211, 0.3549], ["C", "2a", 0.1094, 0.0428, 0.1392], ["C", "2a", 0.1772, 0.2933, 0.3364], ["C", "2a", 0.1855, 0.2156, 0.1222], ["C", "2a", 0.2193, 0.3411, 0.2199], ["C", "2a", 0.2994, 0.529, 0.2032], ["C", "2a", 0.2991, 0.8264, 0.7964], ["C", "2a", 0.2999, 0.8584, 0.6716], ["C", "2a", 0.3284, 0.5782, 0.0787], ["C", "2a", 0.3416, 0.6141, 0.9736], ["C", "2a", 0.351, 0.6518, 0.8463], ["C", "2a", 0.3532, 0.7182, 0.5972], ["C", "2a", 0.4068, 0.5115, 0.7711], ["C", "2a", 0.4072, 0.5464, 0.647], ["H", "2a", 0.0737, 0.0867, 0.4335], ["H", "2a", 0.0853, 0.9566, 0.0732], ["H", "2a", 0.2002, 0.3792, 0.4026], ["H", "2a", 0.2148, 0.2488, 0.0436], ["H", "2a", 0.2634, 0.9226, 0.8475], ["H", "2a", 0.2639, 0.9766, 0.6373], ["H", "2a", 0.3526, 0.7402, 0.5118], ["H", "2a", 0.444, 0.3934, 0.8049], ["H", "2a", 0.445, 0.4514, 0.5957], ["O", "2a", 0.0313, 0.2725, 0.6204], ["O", "2a", 0.0632, 0.2224, 0.817], ["O", "2a", 0.3366, 0.6383, 0.2885], ["N", "2a", 0.0139, 0.3182, 0.7259]]}}, "values": {"formation_energy_eV_per_atom": 0.012, "energy_above_hull_meV_per_atom": 409, "cohesive_energy_eV_per_atom": 5.35, "band_gap_eV": 1.99, "gap_is_direct": true, "least_direct_gap_eV": 1.99, "density_g_per_cm3": 1.48, "volume_Å3_per_atom": 10.07, "magnetic_order": "none", "covalent_groups_of_non_metals_per_formula_unit": {"C15H9NO3": 1}, "dimensions_of_bonding": 0, "is_polar": true, "nearest_neighbours_Å": {"C–H": 1.08, "C–C": 1.21, "O–N": 1.22, "C–O": 1.23}, "neighbours": {"C1": "2 C at 1.39 Å and 1 N at 1.46 Å", "C2, C3, C4, C5, C8, C9, C13, C14 and C15": "1 H at 1.08 Å and 2 C at 1.38 to 1.41 Å (C–C–C 118 to 120°)", "C6 and C12": "3 C at 1.40 to 1.49 Å", "C7": "1 O at 1.23 Å and 2 C at 1.43 and 1.49 Å", "C10 and C11": "2 C (1 at 1.21 and 1 at 1.41 to 1.43 Å) (176 to 177° apart)", "H1, H2, H3, H4, H5, H6, H7, H8 and H9": "1 C at 1.08 Å", "O1 and O2": "1 N at 1.22 to 1.23 Å", "O3": "1 C at 1.23 Å", "N": "2 O at 1.22 and 1.23 Å (124° apart) and 1 C at 1.46 Å"}, "lowest_mixture_of_other_formulas": [{"formula": "C", "share_of_atoms": 0.536}, {"formula": "NH3·H2O", "space_group": "Pbca", "share_of_atoms": 0.25, "formation_energy_eV_per_atom": -0.675}, {"formula": "H2O", "space_group": "R-3", "share_of_atoms": 0.214, "formation_energy_eV_per_atom": -1.067, "structure_is_from": "the Materials Project"}], "energy_above_that_mixture_meV_per_atom": 409}, "measured": ["Measured at 173 K: a = 7.649 Å, b = 7.137 Å, c = 10.982 Å and β = 97.62° (Chemical Communications, 2005; COD 7100977). The relaxed volume is 5.1% smaller. In the measured cell, the relaxed fractional coordinates put every atom but H within 0.05 Å of its measured place, and every H within 0.19 Å. A measured place of H is often rough, above all where it was found with X-rays, which hardly see H and put it too near the atom that it is bonded to."], "notes_on_the_results": {"notes": ["DFT reaches this structure both by itself and after a learned potential has taken the relaxation's first steps. No distortion of lower symmetry was looked for, except any that an order of spins or orbitals brings, so the crystal may be unstable against one.", "Its volume ends 5% smaller than in the measured structure from which it began. The calculation leaves out thermal and zero-point expansion.", "The strongest bonds, judged by their lengths, form separate C₁₅H₉O₃N groups, and the shortest contact between those is H–H at 2.31 Å. Between atoms other than H it is O–N at 2.85 Å.", "No moments survive from a start with parallel spins.", "The band gap is direct, at the zone-boundary point k = (0, 0, 0.5). Here k is in the reciprocal axes of the conventional cell.", "In our tests on crystals of molecules, so narrow a gap in r²SCAN+rVV10 was typically 25 to 40% narrower than HSE06's, which may itself be too narrow."]}, "run_times": {"relaxation_and_ground_state": ["The learned potential PET-MAD, first guess at the structure, which DFT may not use (56 atoms): 55 s on 4 vCPUs (AMD EPYC).", "r²SCAN+rVV10 single point, 2 runs (56 atoms, 18 k-points, spin-polarised): 8 to 18 s each on 16 vCPUs.", "r²SCAN+rVV10 relaxation, 5 runs (56 atoms): from 9 s (12 k-points, 6 steps) to 20 s (18 k-points, 12 steps) on 16 vCPUs, summing to 74 s.", "r²SCAN+rVV10 single point with band energies, 3 runs (56 atoms, 18 k-points): from 11 s (bands at 28 k-points) to 33 s (bands at 69 k-points) on 16 vCPUs, summing to 58 s.", "Together these used 46 vCPU-minutes."]}}